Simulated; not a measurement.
{"material": "Au(111) on Nb₂O₅(111) (B-type pentoxide structure)", "family": "metal films on oxides and halides", "design": {"metal": "Au(111)", "substrate": "Nb2O5(111)"}, "interface": "Au(111) on Nb₂O₅(111) (B-type pentoxide structure)", "metal_structure": "fcc", "model": "A clean film on a clean face, at 0 K. It is strained to a common cell with at least six of its atoms to a layer, and never to a smaller one or a multiple of that, even where the two lattices match, so it usually meets the face at many different sites. The work of adhesion is the work to part them, or twice the metal's surface energy if that is less. The contact angle follows from it by the Young–Dupré equation.", "method": "r²SCAN+rVV10 with PAW at 450 eV, in the DFT code. The learned potential PET-MAD searched for the face's reconstruction and the film's placing, and DFT relaxed the lowest that it found, with the ceramic's lower half held and the film's outer layers rigid. There is no dipole correction. Each material's crystal and surface energy, and an insulator's band edges, were calculated once beforehand, and aren't among this design's timed runs.", "check_against_measurements": {"summary": "The work of adhesion was compared with published wetting, mostly read at second hand (Harding 1970, Ogino 1973, Li 1992, Gladkikh 2015, and others). Nearly all is of liquid drops, whose works were divided by 0.78, the median ratio of the liquids' measured tensions to the calculated surface energies. On 46 pairs, changes were 0.73 J/m² off, against 0.84 for predicting none, but changes of substrate alone were no better than predicting none, and Fe, Co and Ni on silica came out about 1 J/m² too low. So the least change is supported only for a change of metal. A single contact angle, fitted to all pairs, does better, at 0.60. Pairs that reacted in the laboratory were left out, though some are allowed here, such as Ti on MgO. The angle was not scored, and the height and the barrier are unchecked. Three pairs that were found later, on Y₂O₃ and BaTiO₃, were missed by 0.4 to 0.6 J/m², and leave those figures nearly as they are. Only 16 of the listed crystals were compared, so the rest are unchecked, as are films of Sb, Bi and compounds.", "properties": {"work of adhesion": {"bar": "missed, with an error in a change of 0.73 J/m² where at most 0.45 was allowed, and 73% of signs right where 80% were needed", "least_change_taken_as_resolved": "0.8 J/m²"}}, "failed": {"a work of adhesion's change between two substrates": "an error in a change of 0.68 J/m², against a bar of 0.45 and 0.60 for predicting no change"}}, "warnings": ["A barrier below about 1 eV may be no barrier at all, since r²SCAN's Fermi level stops near its own conduction edge, which lies up to 0.8 eV below HSE06's.", "There is no Hubbard U, and no spin unless the metal is a magnet, so electrons that pass to the oxide's cations are poorly described."], "work_of_adhesion_J_per_m2": 0.49, "work_to_part_J_per_m2": 0.49, "work_to_part_before_sides_relax_J_per_m2": 0.56, "work_to_part_by_PET_MAD_J_per_m2": 0.09, "given_back_as_sides_relax_J_per_m2": {"film": 0.01, "ceramic": 0.06}, "contact_angle_degrees": 127, "metal_surface_energy_J_per_m2": 1.22, "ceramic_surface_energy_mean_of_both_faces_J_per_m2": 0.99, "first_layer_above_highest_ceramic_atom_angstrom": 2.29, "first_layer_to_nearest_ceramic_atom": {"Au–O": {"least_angstrom": 2.44, "mean_angstrom": 3.04, "film_atoms": 14, "film_atoms_near_the_least": 3, "near_means_within_angstrom": 0.35}, "Au–Nb": {"least_angstrom": 3.16, "mean_angstrom": 3.8, "film_atoms": 14, "film_atoms_near_the_least": 3, "near_means_within_angstrom": 0.35}}, "in_the_top_angstrom_of_a_cell_of_the_bare_face": "5 O and 2 Nb", "area_angstrom2": 100.8, "film_principal_strains": [0.0375, -0.047], "angle_as_laid_between_film_shortest_in_plane_bond_and_face_shortest_repeat_degrees": 10.1, "k_mesh": [4, 2, 1], "electron_barrier_with_HSE06_edges_eV": 0.93, "ceramic_HSE06_gap_on_its_mesh_eV": 4.18, "barrier_range_over_the_middle_atoms_eV": 0.3, "barrier_definition": "The bulk's HSE06 conduction edge, lined up on the electrostatic potential at the slab's middle atoms, less the slab's r²SCAN+rVV10 Fermi level. The range is the span of those atoms' line-ups. That span is between single sites of a thin, relaxed slab, and isn't the mean's error. In 173 test designs the innermost atoms alone moved the mean by at most about 0.25 eV.", "bulk_HSE06_and_r2SCAN_edges_seconds_on_16_CPUs": 34, "crystals": ["Nb₂O₅ is indexed in C2/c, with a = 12.775 Å, b = 4.868 Å, c = 5.549 Å, β = 105.1°, as DFT relaxed it. It started from the Crystallography Open Database's entry 1528678, which PET-MAD relaxed first."], "structure_relaxed_by_PET_MAD": {"cell_angstrom": [[-0.386, 7.371, 0.0], [-13.671, 0.0, 0.0], [0.0, 0.0, 30.367]], "elements": ["O", "O", "O", "O", "O", "O", "O", "O", "Nb", "Nb", "Nb", "Nb", "O", "O", "O", "O", "Nb", "Nb", "Nb", "Nb", "O", "O", "O", "O", "O", "O", "O", "O", "O", "O", "O", "O", "O", "O", "O", "O", "Nb", "Nb", "Nb", "Nb", "O", "O", "O", "O", "Nb", "Nb", "Nb", "Nb", "O", "O", "O", "O", "O", "O", "O", "O", "O", "O", "O", "O", "O", "O", "O", "O", "Nb", "Nb", "Nb", "Nb", "O", "O", "O", "O", "Nb", "Nb", "Nb", "Nb", "O", "O", "O", "O", "O", "O", "O", "O", "Au", "Au", "Au", "Au", "Au", "Au", "Au", "Au", "Au", "Au", "Au", "Au", "Au", "Au", "Au", "Au", "Au", "Au", "Au", "Au", "Au", "Au", "Au", "Au", "Au", "Au", "Au", "Au", "Au", "Au", "Au", "Au", "Au", "Au", "Au", "Au", "Au", "Au", "Au", "Au", "Au", "Au", "Au", "Au", "Au", "Au", "Au", "Au", "Au", "Au", "Au", "Au", "Au", "Au", "Au", "Au"], "positions_angstrom": [[-4.258, 1.034, 5.5], [-11.094, 1.034, 5.5], [-13.674, 7.089, 5.932], [-6.838, 7.089, 5.932], [-6.268, 2.934, 6.226], [-13.104, 2.934, 6.226], [-2.388, 2.813, 6.386], [-9.224, 2.813, 6.386], [-4.377, 2.632, 6.434], [-11.212, 2.632, 6.434], [-4.729, 6.618, 6.453], [-11.564, 6.618, 6.453], [-4.43, 4.895, 5.97], [-11.265, 4.895, 5.97], [-1.076, 5.018, 7.196], [-7.912, 5.018, 7.196], [-0.902, 3.211, 7.415], [-7.738, 3.211, 7.415], [-1.027, 6.946, 7.417], [-7.863, 6.946, 7.417], [-2.923, 7.046, 7.075], [-9.759, 7.046, 7.075], [-5.725, 6.429, 7.998], [-12.56, 6.429, 7.998], [-4.505, 2.026, 8.12], [-11.34, 2.026, 8.12], [-0.257, 1.318, 8.31], [-7.093, 1.318, 8.31], [-6.296, 3.811, 9.027], [-13.131, 3.811, 9.027], [-2.051, 3.158, 9.089], [-8.887, 3.158, 9.089], [-1.093, 6.174, 9.51], [-7.928, 6.174, 9.51], [-3.977, 5.498, 9.834], [-10.812, 5.498, 9.834], [-5.89, 5.501, 9.843], [-12.725, 5.501, 9.843], [-5.727, 1.869, 9.9], [-12.562, 1.869, 9.9], [-5.386, 0.139, 10.266], [-12.221, 0.139, 10.266], [-2.51, 0.739, 10.394], [-9.345, 0.739, 10.394], [-2.536, 6.386, 10.768], [-9.372, 6.386, 10.768], [-2.395, 2.783, 10.801], [-9.23, 2.784, 10.801], [-4.321, 2.753, 10.807], [-11.157, 2.754, 10.806], [-0.371, 2.082, 11.178], [-7.205, 2.082, 11.177], [-6.231, 5.111, 11.586], [-13.069, 5.11, 11.585], [-1.98, 4.444, 11.654], [-8.811, 4.443, 11.654], [-1.187, 6.964, 12.394], [-8.021, 6.963, 12.393], [-3.774, 6.16, 12.554], [-10.607, 6.153, 12.549], [-2.605, 1.799, 12.68], [-9.439, 1.805, 12.676], [-5.379, 1.232, 13.667], [-12.218, 1.24, 13.654], [-0.421, 1.36, 13.255], [-7.253, 1.357, 13.254], [-0.518, 5.089, 13.255], [-7.354, 5.088, 13.255], [-0.363, 3.271, 13.489], [-7.188, 3.272, 13.488], [-3.866, 3.453, 14.607], [-10.698, 3.45, 14.632], [-3.555, 1.673, 14.234], [-10.389, 1.674, 14.229], [-3.883, 5.581, 14.238], [-10.716, 5.587, 14.237], [-5.887, 5.49, 14.313], [-12.718, 5.479, 14.313], [-1.977, 5.366, 14.479], [-8.812, 5.363, 14.486], [-1.462, 1.248, 14.775], [-8.295, 1.246, 14.764], [-3.997, 7.235, 15.156], [-10.836, 7.244, 15.136], [-4.441, 2.272, 17.588], [-3.696, 7.001, 17.657], [-2.583, 4.356, 17.612], [-7.376, 2.787, 17.574], [-6.278, 0.164, 17.61], [-5.553, 4.896, 17.607], [-10.342, 3.313, 17.605], [-9.213, 0.681, 17.647], [-8.483, 5.406, 17.59], [-13.3, 3.848, 17.587], [-12.197, 1.222, 17.634], [-11.462, 5.938, 17.663], [-15.12, 1.733, 17.569], [-14.4, 6.464, 17.602], [-4.204, 3.906, 20.07], [-3.087, 1.28, 20.048], [-2.364, 6.013, 20.054], [-7.16, 4.429, 20.068], [-6.044, 1.802, 20.069], [-5.316, 6.538, 20.066], [-10.107, 4.954, 20.064], [-8.998, 2.325, 20.058], [-8.268, 7.058, 20.066], [-13.082, 5.484, 20.08], [-11.959, 2.856, 20.072], [-10.845, 0.221, 20.082], [-14.916, 3.374, 20.059], [-13.811, 0.748, 20.066], [-3.975, 5.512, 22.499], [-2.861, 2.88, 22.499], [-1.747, 0.247, 22.499], [-6.932, 6.039, 22.499], [-5.818, 3.406, 22.499], [-4.704, 0.773, 22.499], [-9.889, 6.565, 22.499], [-8.775, 3.933, 22.499], [-7.661, 1.3, 22.499], [-12.846, 7.092, 22.499], [-11.732, 4.459, 22.499], [-10.618, 1.826, 22.499], [-14.689, 4.986, 22.499], [-13.575, 2.353, 22.499], [-4.461, 2.353, 24.867], [-3.733, 7.092, 24.867], [-2.618, 4.459, 24.867], [-7.418, 2.88, 24.867], [-6.304, 0.247, 24.867], [-5.575, 4.986, 24.867], [-10.375, 3.406, 24.867], [-9.261, 0.773, 24.867], [-8.532, 5.512, 24.867], [-13.332, 3.933, 24.867], [-12.218, 1.3, 24.867], [-11.489, 6.039, 24.867], [-15.175, 1.826, 24.867], [-14.446, 6.565, 24.867]]}, "structure_relaxed_by_DFT": {"cell_angstrom": [[-0.386, 7.371, 0.0], [-13.671, 0.0, 0.0], [0.0, 0.0, 30.367]], "elements": ["O", "O", "O", "O", "O", "O", "O", "O", "Nb", "Nb", "Nb", "Nb", "O", "O", "O", "O", "Nb", "Nb", "Nb", "Nb", "O", "O", "O", "O", "O", "O", "O", "O", "O", "O", "O", "O", "O", "O", "O", "O", "Nb", "Nb", "Nb", "Nb", "O", "O", "O", "O", "Nb", "Nb", "Nb", "Nb", "O", "O", "O", "O", "O", "O", "O", "O", "O", "O", "O", "O", "O", "O", "O", "O", "Nb", "Nb", "Nb", "Nb", "O", "O", "O", "O", "Nb", "Nb", "Nb", "Nb", "O", "O", "O", "O", "O", "O", "O", "O", "Au", "Au", "Au", "Au", "Au", "Au", "Au", "Au", "Au", "Au", "Au", "Au", "Au", "Au", "Au", "Au", "Au", "Au", "Au", "Au", "Au", "Au", "Au", "Au", "Au", "Au", "Au", "Au", "Au", "Au", "Au", "Au", "Au", "Au", "Au", "Au", "Au", "Au", "Au", "Au", "Au", "Au", "Au", "Au", "Au", "Au", "Au", "Au", "Au", "Au", "Au", "Au", "Au", "Au", "Au", "Au"], "positions_angstrom": [[-4.258, 1.034, 5.5], [-11.094, 1.034, 5.5], [-13.674, 7.089, 5.932], [-6.838, 7.089, 5.932], [-6.268, 2.934, 6.226], [-13.104, 2.934, 6.226], [-2.388, 2.813, 6.386], [-9.224, 2.813, 6.386], [-4.377, 2.632, 6.434], [-11.212, 2.632, 6.434], [-4.729, 6.618, 6.453], [-11.564, 6.618, 6.453], [-4.43, 4.895, 5.97], [-11.265, 4.895, 5.97], [-1.076, 5.018, 7.196], [-7.912, 5.018, 7.196], [-0.902, 3.211, 7.415], [-7.738, 3.211, 7.415], [-1.027, 6.946, 7.417], [-7.863, 6.946, 7.417], [-2.923, 7.046, 7.075], [-9.759, 7.046, 7.075], [-5.725, 6.429, 7.998], [-12.56, 6.429, 7.998], [-4.505, 2.026, 8.12], [-11.34, 2.026, 8.12], [-0.257, 1.318, 8.31], [-7.093, 1.318, 8.31], [-6.296, 3.811, 9.027], [-13.131, 3.811, 9.027], [-2.051, 3.158, 9.089], [-8.887, 3.158, 9.089], [-1.093, 6.174, 9.51], [-7.928, 6.174, 9.51], [-3.977, 5.498, 9.834], [-10.812, 5.498, 9.834], [-5.89, 5.501, 9.843], [-12.725, 5.501, 9.843], [-5.727, 1.869, 9.9], [-12.562, 1.869, 9.9], [-5.386, 0.139, 10.266], [-12.221, 0.139, 10.266], [-2.51, 0.739, 10.394], [-9.345, 0.739, 10.394], [-2.539, 6.388, 10.772], [-9.375, 6.388, 10.773], [-2.397, 2.778, 10.809], [-9.235, 2.782, 10.806], [-4.323, 2.754, 10.809], [-11.16, 2.759, 10.806], [-0.367, 2.098, 11.16], [-7.203, 2.098, 11.158], [-6.242, 5.106, 11.579], [-13.077, 5.105, 11.578], [-1.981, 4.443, 11.637], [-8.817, 4.444, 11.638], [-1.196, 6.965, 12.359], [-8.031, 6.962, 12.355], [-3.792, 6.185, 12.475], [-10.621, 6.184, 12.489], [-2.566, 1.829, 12.696], [-9.408, 1.833, 12.681], [-5.359, 1.257, 13.59], [-12.199, 1.273, 13.585], [-0.428, 1.358, 13.246], [-7.258, 1.355, 13.236], [-0.542, 5.094, 13.25], [-7.38, 5.093, 13.251], [-0.365, 3.281, 13.5], [-7.199, 3.28, 13.496], [-3.948, 3.536, 14.426], [-10.771, 3.535, 14.469], [-3.605, 1.724, 14.229], [-10.429, 1.73, 14.214], [-3.918, 5.602, 14.164], [-10.751, 5.622, 14.186], [-5.937, 5.577, 14.284], [-12.768, 5.578, 14.28], [-2.016, 5.389, 14.438], [-8.847, 5.397, 14.454], [-1.418, 1.222, 14.764], [-8.253, 1.219, 14.739], [-4.007, 7.261, 15.058], [-10.848, 7.292, 15.055], [-4.395, 2.168, 17.254], [-3.653, 6.887, 17.439], [-2.55, 4.262, 17.337], [-7.337, 2.699, 17.314], [-6.25, 0.071, 17.351], [-5.525, 4.796, 17.333], [-10.301, 3.176, 17.304], [-9.168, 0.577, 17.415], [-8.462, 5.308, 17.343], [-13.278, 3.753, 17.315], [-12.186, 1.133, 17.353], [-11.425, 5.81, 17.425], [-15.105, 1.651, 17.329], [-14.363, 6.373, 17.363], [-4.181, 3.859, 19.748], [-3.072, 1.242, 19.741], [-2.337, 5.962, 19.758], [-7.127, 4.372, 19.752], [-6.009, 1.754, 19.742], [-5.298, 6.49, 19.761], [-10.075, 4.9, 19.757], [-8.973, 2.278, 19.75], [-8.239, 7.008, 19.763], [-13.058, 5.434, 19.774], [-11.932, 2.813, 19.753], [-10.829, 0.176, 19.765], [-14.891, 3.327, 19.746], [-13.784, 0.705, 19.749], [-3.946, 5.538, 22.126], [-2.832, 2.906, 22.126], [-1.717, 0.273, 22.126], [-6.903, 6.065, 22.126], [-5.789, 3.432, 22.126], [-4.674, 0.799, 22.126], [-9.86, 6.591, 22.126], [-8.746, 3.959, 22.126], [-7.631, 1.326, 22.126], [-12.817, 7.118, 22.126], [-11.703, 4.485, 22.126], [-10.588, 1.852, 22.126], [-14.66, 5.012, 22.126], [-13.545, 2.379, 22.126], [-4.432, 2.379, 24.494], [-3.703, 7.118, 24.494], [-2.589, 4.485, 24.494], [-7.389, 2.906, 24.494], [-6.274, 0.273, 24.494], [-5.546, 5.012, 24.494], [-10.346, 3.432, 24.494], [-9.231, 0.799, 24.494], [-8.503, 5.538, 24.494], [-13.303, 3.959, 24.494], [-12.188, 1.326, 24.494], [-11.46, 6.065, 24.494], [-15.145, 1.852, 24.494], [-14.417, 6.591, 24.494]]}, "run_times": ["search of a film's placings with PET-MAD (140 atoms): 58 s on 16 vCPUs (Intel Xeon).", "r²SCAN+rVV10 relaxation of a slab, 5 runs (56 to 140 atoms): 64 to 1,332 s each on 16 vCPUs (AMD EPYC, Intel Xeon).", "r²SCAN+rVV10 levels of a slab (140 atoms): 227 s on 16 vCPUs (Intel Xeon)."]}